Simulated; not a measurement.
{"material": "amorphous NbYO₄ on GaN", "family": "amorphous insulators on GaN and silicon carbide", "design": {"channel": "GaN", "host": "Y", "guest": "Nb", "share": 0.5, "nitrogen": 0}, "what": "one periodic stack of amorphous NbYO₄ and GaN(0001), with two interfaces", "formula": "Ga120Nb17Y17H18N120O77", "method": "Quenched from the melt with the learned potential PET-MAD, and partly relaxed in r²SCAN with the channel's inner planes held. The barriers use this stack's line-up, HSE06 edges for the channel, and dielectric-dependent PBE0 edges for the vibrating glass. The channel is two mirrored halves, whose backs are capped with hydrogen and face each other across a gap.", "check_against_measurements": {"summary": "Barriers for holes were compared with 18 photoemission values from three groups, mostly of simple oxides on GaN. A change of insulator within one group's values was 0.63 eV off, against 1.03 eV for predicting no change, but among the metal oxides alone it was hardly better than predicting no change. Barriers for electrons failed the same check (1.6 eV off, no better than no change), and oxynitrides, the interface's own dipole and the other properties are unchecked.", "properties": {"barrier for holes": {"bar": "missed, with an error in a change of 0.63 eV, where 0.5 was allowed and predicting no change gives 1.03", "least_change_taken_as_resolved": "0.65 eV"}}, "failed": {"barrier for electrons": "an error in a change of 1.63 eV, against a bar of 0.50 and 1.60 for predicting no change"}}, "known_limit": "Against 12 measured cases on GaN and SiC, ten of this method's conduction edges were within about 0.8 eV, as often high as low. MgO's was about 3 eV too low, and that of an oxide of Al and Ti 1.5 eV too high. So a change in the barrier for electrons between insulators was no better than predicting none.", "caveats": ["By our own rule, a cell is partly crystallised if its cations' strongest Bragg peak is over half a perfect crystal's. Glassy ones have 0.15 to 0.4 of it, and some lie between.", "The hybrid's gaps of these glasses can miss those of real films by about 2 eV either way. Silica's is 9.9 eV against a measured 8.9 (Afanas'ev and Stesmans, 2000), and MgO's barriers on GaN are 2.3 eV for holes and 0.1 for electrons, against a measured 1.2 and 2.8 (Supardan and colleagues, 2019)."], "quench_ps": 13.8, "partly_crystallised": false, "strongest_bragg_peak_of_the_cations": 0.295, "barriers_ev": {"electrons": 0.78, "holes": 1.521}, "r2scan_gap_at_one_k_point_ev": 2.283, "largest_force_left_ev_angstrom": 0.303, "structure_from_learned_potential": {"lattice_angstrom": [[9.567, 5.524, 0.0], [-9.567, 5.524, 0.0], [0.0, 0.0, 47.442]], "sites_fractional": [["Ga", 0.9966, 0.5032, 0.5893], ["Ga", 0.1652, 0.8378, 0.5933], ["Ga", 0.9946, 0.9997, 0.5904], ["Ga", 0.163, 0.3376, 0.5908], ["Ga", 0.3263, 0.6684, 0.592], ["Ga", 0.3292, 0.1717, 0.5935], ["Ga", 0.4954, 0.5012, 0.5935], ["Ga", 0.6617, 0.8354, 0.5906], ["Ga", 0.4998, 0.0034, 0.5935], ["Ga", 0.6615, 0.33, 0.5903], ["Ga", 0.8287, 0.6662, 0.5903], ["Ga", 0.8337, 0.1722, 0.5879], ["N", 0.1641, 0.6722, 0.5776], ["N", 0.3353, 0.0071, 0.5795], ["N", 0.1614, 0.1684, 0.5784], ["N", 0.3322, 0.5042, 0.5783], ["N", 0.4943, 0.8349, 0.5789], ["N", 0.4959, 0.3357, 0.5786], ["N", 0.6611, 0.6667, 0.5781], ["N", 0.829, 0.0013, 0.5772], ["N", 0.6622, 0.165, 0.5766], ["N", 0.8279, 0.4998, 0.5777], ["N", 0.9959, 0.8328, 0.5777], ["N", 0.0006, 0.339, 0.5761], ["Ga", 0.1671, 0.6683, 0.5368], ["Ga", 0.3342, 0.0014, 0.5379], ["Ga", 0.1665, 0.167, 0.537], ["Ga", 0.3339, 0.501, 0.5371], ["Ga", 0.4989, 0.8339, 0.5372], ["Ga", 0.4988, 0.3335, 0.5373], ["Ga", 0.6652, 0.6659, 0.5369], ["Ga", 0.8329, 0.9997, 0.5362], ["Ga", 0.665, 0.1658, 0.5362], ["Ga", 0.8325, 0.4998, 0.5364], ["Ga", 0.0001, 0.833, 0.5368], ["Ga", 0.0009, 0.3344, 0.5357], ["N", 0.0, 0.5, 0.5232], ["N", 0.1667, 0.8333, 0.5232], ["N", 0.0, 0.0, 0.5232], ["N", 0.1667, 0.3333, 0.5232], ["N", 0.3333, 0.6667, 0.5232], ["N", 0.3333, 0.1667, 0.5232], ["N", 0.5, 0.5, 0.5232], ["N", 0.6667, 0.8333, 0.5232], ["N", 0.5, 0.0, 0.5232], ["N", 0.6667, 0.3333, 0.5232], ["N", 0.8333, 0.6667, 0.5232], ["N", 0.8333, 0.1667, 0.5232], ["Ga", 0.0, 0.5, 0.4819], ["Ga", 0.1667, 0.8333, 0.4819], ["Ga", 0.0, 0.0, 0.4819], ["Ga", 0.1667, 0.3333, 0.4819], ["Ga", 0.3333, 0.6667, 0.4819], ["Ga", 0.3333, 0.1667, 0.4819], ["Ga", 0.5, 0.5, 0.4819], ["Ga", 0.6667, 0.8333, 0.4819], ["Ga", 0.5, 0.0, 0.4819], ["Ga", 0.6667, 0.3333, 0.4819], ["Ga", 0.8333, 0.6667, 0.4819], ["Ga", 0.8333, 0.1667, 0.4819], ["N", 0.1667, 0.6667, 0.4684], ["N", 0.3333, 1.0, 0.4684], ["N", 0.1667, 0.1667, 0.4684], ["N", 0.3333, 0.5, 0.4684], ["N", 0.5, 0.8333, 0.4684], ["N", 0.5, 0.3333, 0.4684], ["N", 0.6667, 0.6667, 0.4684], ["N", 0.8333, 1.0, 0.4684], ["N", 0.6667, 0.1667, 0.4684], ["N", 0.8333, 0.5, 0.4684], ["N", 0.0, 0.8333, 0.4684], ["N", 1.0, 0.3333, 0.4684], ["Ga", 0.1667, 0.6667, 0.4272], ["Ga", 0.3333, 1.0, 0.4272], ["Ga", 0.1667, 0.1667, 0.4272], ["Ga", 0.3333, 0.5, 0.4272], ["Ga", 0.5, 0.8333, 0.4272], ["Ga", 0.5, 0.3333, 0.4272], ["Ga", 0.6667, 0.6667, 0.4272], ["Ga", 0.8333, 1.0, 0.4272], ["Ga", 0.6667, 0.1667, 0.4272], ["Ga", 0.8333, 0.5, 0.4272], ["Ga", 0.0, 0.8333, 0.4272], ["Ga", 1.0, 0.3333, 0.4272], ["N", 0.0, 0.5, 0.4137], ["N", 0.1667, 0.8333, 0.4137], ["N", 0.0, 0.0, 0.4137], ["N", 0.1667, 0.3333, 0.4137], ["N", 0.3333, 0.6667, 0.4137], ["N", 0.3333, 0.1667, 0.4137], ["N", 0.5, 0.5, 0.4137], ["N", 0.6667, 0.8333, 0.4137], ["N", 0.5, 0.0, 0.4137], ["N", 0.6667, 0.3333, 0.4137], ["N", 0.8333, 0.6667, 0.4137], ["N", 0.8333, 0.1667, 0.4137], ["Ga", 0.0, 0.5, 0.3724], ["Ga", 0.1667, 0.8333, 0.3724], ["Ga", 0.0, 0.0, 0.3724], ["Ga", 0.1667, 0.3333, 0.3724], ["Ga", 0.3333, 0.6667, 0.3724], ["Ga", 0.3333, 0.1667, 0.3724], ["Ga", 0.5, 0.5, 0.3724], ["Ga", 0.6667, 0.8333, 0.3724], ["Ga", 0.5, 0.0, 0.3724], ["Ga", 0.6667, 0.3333, 0.3724], ["Ga", 0.8333, 0.6667, 0.3724], ["Ga", 0.8333, 0.1667, 0.3724], ["N", 0.1667, 0.6667, 0.3589], ["N", 0.3333, 1.0, 0.3589], ["N", 0.1667, 0.1667, 0.3589], ["N", 0.3333, 0.5, 0.3589], ["N", 0.5, 0.8333, 0.3589], ["N", 0.5, 0.3333, 0.3589], ["N", 0.6667, 0.6667, 0.3589], ["N", 0.8333, 1.0, 0.3589], ["N", 0.6667, 0.1667, 0.3589], ["N", 0.8333, 0.5, 0.3589], ["N", 0.0, 0.8333, 0.3589], ["N", 1.0, 0.3333, 0.3589], ["H", 0.3333, 1.0, 0.3374], ["H", 0.1667, 0.1667, 0.3374], ["H", 0.3333, 0.5, 0.3374], ["H", 0.5, 0.8333, 0.3374], ["H", 0.6667, 0.6667, 0.3374], ["H", 0.6667, 0.1667, 0.3374], ["H", 0.8333, 0.5, 0.3374], ["H", 0.0, 0.8333, 0.3374], ["H", 1.0, 0.3333, 0.3374], ["Ga", 0.9972, 0.4976, 0.9993], ["Ga", 0.1666, 0.8283, 0.9991], ["Ga", 0.0064, 0.0056, 0.9991], ["Ga", 0.1656, 0.34, 0.9995], ["Ga", 0.3364, 0.6701, 0.9976], ["Ga", 0.3332, 0.1701, 0.0038], ["Ga", 0.5008, 0.5047, 0.9984], ["Ga", 0.6686, 0.8348, 0.001], ["Ga", 0.4971, 0.0021, 0.0048], ["Ga", 0.6676, 0.3355, 0.0007], ["Ga", 0.8297, 0.6686, 0.0008], ["Ga", 0.8288, 0.1615, 0.9983], ["N", 0.167, 0.6629, 0.0131], ["N", 0.3266, 0.9983, 0.0148], ["N", 0.1674, 0.1728, 0.0141], ["N", 0.3359, 0.5053, 0.0127], ["N", 0.5006, 0.8354, 0.0137], ["N", 0.5033, 0.3394, 0.0137], ["N", 0.6645, 0.6674, 0.0144], ["N", 0.837, 0.0003, 0.013], ["N", 0.6664, 0.1694, 0.0143], ["N", 0.8322, 0.502, 0.013], ["N", 0.0014, 0.8347, 0.0127], ["N", 0.9942, 0.33, 0.0131], ["Ga", 0.1671, 0.6659, 0.0541], ["Ga", 0.3312, 0.9989, 0.0556], ["Ga", 0.1658, 0.1676, 0.0549], ["Ga", 0.3339, 0.501, 0.0539], ["Ga", 0.4995, 0.8319, 0.0549], ["Ga", 0.5015, 0.3356, 0.0549], ["Ga", 0.6661, 0.6663, 0.0549], ["Ga", 0.8343, 0.0004, 0.0542], ["Ga", 0.6681, 0.168, 0.0552], ["Ga", 0.8338, 0.5005, 0.0545], ["Ga", 0.0007, 0.834, 0.0541], ["Ga", 0.9993, 0.3328, 0.0541], ["N", 0.0, 0.5, 0.0682], ["N", 0.1667, 0.8333, 0.0682], ["N", 0.0, 0.0, 0.0682], ["N", 0.1667, 0.3333, 0.0682], ["N", 0.3333, 0.6667, 0.0682], ["N", 0.3333, 0.1667, 0.0682], ["N", 0.5, 0.5, 0.0682], ["N", 0.6667, 0.8333, 0.0682], ["N", 0.5, 0.0, 0.0682], ["N", 0.6667, 0.3333, 0.0682], ["N", 0.8333, 0.6667, 0.0682], ["N", 0.8333, 0.1667, 0.0682], ["Ga", 0.0, 0.5, 0.1095], ["Ga", 0.1667, 0.8333, 0.1095], ["Ga", 0.0, 0.0, 0.1095], ["Ga", 0.1667, 0.3333, 0.1095], ["Ga", 0.3333, 0.6667, 0.1095], ["Ga", 0.3333, 0.1667, 0.1095], ["Ga", 0.5, 0.5, 0.1095], ["Ga", 0.6667, 0.8333, 0.1095], ["Ga", 0.5, 0.0, 0.1095], ["Ga", 0.6667, 0.3333, 0.1095], ["Ga", 0.8333, 0.6667, 0.1095], ["Ga", 0.8333, 0.1667, 0.1095], ["N", 0.1667, 0.6667, 0.123], ["N", 0.3333, 1.0, 0.123], ["N", 0.1667, 0.1667, 0.123], ["N", 0.3333, 0.5, 0.123], ["N", 0.5, 0.8333, 0.123], ["N", 0.5, 0.3333, 0.123], ["N", 0.6667, 0.6667, 0.123], ["N", 0.8333, 1.0, 0.123], ["N", 0.6667, 0.1667, 0.123], ["N", 0.8333, 0.5, 0.123], ["N", 0.0, 0.8333, 0.123], ["N", 1.0, 0.3333, 0.123], ["Ga", 0.1667, 0.6667, 0.1642], ["Ga", 0.3333, 1.0, 0.1642], ["Ga", 0.1667, 0.1667, 0.1642], ["Ga", 0.3333, 0.5, 0.1642], ["Ga", 0.5, 0.8333, 0.1642], ["Ga", 0.5, 0.3333, 0.1642], ["Ga", 0.6667, 0.6667, 0.1642], ["Ga", 0.8333, 1.0, 0.1642], ["Ga", 0.6667, 0.1667, 0.1642], ["Ga", 0.8333, 0.5, 0.1642], ["Ga", 0.0, 0.8333, 0.1642], ["Ga", 1.0, 0.3333, 0.1642], ["N", 0.0, 0.5, 0.1777], ["N", 0.1667, 0.8333, 0.1777], ["N", 0.0, 0.0, 0.1777], ["N", 0.1667, 0.3333, 0.1777], ["N", 0.3333, 0.6667, 0.1777], ["N", 0.3333, 0.1667, 0.1777], ["N", 0.5, 0.5, 0.1777], ["N", 0.6667, 0.8333, 0.1777], ["N", 0.5, 0.0, 0.1777], ["N", 0.6667, 0.3333, 0.1777], ["N", 0.8333, 0.6667, 0.1777], ["N", 0.8333, 0.1667, 0.1777], ["Ga", 0.0, 0.5, 0.219], ["Ga", 0.1667, 0.8333, 0.219], ["Ga", 0.0, 0.0, 0.219], ["Ga", 0.1667, 0.3333, 0.219], ["Ga", 0.3333, 0.6667, 0.219], ["Ga", 0.3333, 0.1667, 0.219], ["Ga", 0.5, 0.5, 0.219], ["Ga", 0.6667, 0.8333, 0.219], ["Ga", 0.5, 0.0, 0.219], ["Ga", 0.6667, 0.3333, 0.219], ["Ga", 0.8333, 0.6667, 0.219], ["Ga", 0.8333, 0.1667, 0.219], ["N", 0.1667, 0.6667, 0.2325], ["N", 0.3333, 1.0, 0.2325], ["N", 0.1667, 0.1667, 0.2325], ["N", 0.3333, 0.5, 0.2325], ["N", 0.5, 0.8333, 0.2325], ["N", 0.5, 0.3333, 0.2325], ["N", 0.6667, 0.6667, 0.2325], ["N", 0.8333, 1.0, 0.2325], ["N", 0.6667, 0.1667, 0.2325], ["N", 0.8333, 0.5, 0.2325], ["N", 0.0, 0.8333, 0.2325], ["N", 1.0, 0.3333, 0.2325], ["H", 0.3333, 1.0, 0.254], ["H", 0.1667, 0.1667, 0.254], ["H", 0.3333, 0.5, 0.254], ["H", 0.5, 0.8333, 0.254], ["H", 0.6667, 0.6667, 0.254], ["H", 0.6667, 0.1667, 0.254], ["H", 0.8333, 0.5, 0.254], ["H", 0.0, 0.8333, 0.254], ["H", 1.0, 0.3333, 0.254], ["O", 0.311, 0.512, 0.6736], ["Y", 0.0459, 0.729, 0.7681], ["O", 0.6615, 0.8279, 0.6299], ["Y", 0.6526, 0.452, 0.6608], ["O", 0.3038, 0.1968, 0.6317], ["Nb", 0.3142, 0.3459, 0.6582], ["O", 0.6854, 0.9538, 0.7787], ["O", 0.4551, 0.0593, 0.7551], ["O", 0.155, 0.2236, 0.8949], ["O", 0.9059, 0.8509, 0.8127], ["O", 0.2561, 0.1793, 0.7637], ["O", 0.7996, 0.074, 0.6722], ["Y", 0.09, 0.2576, 0.8157], ["O", 0.83, 0.1651, 0.8181], ["O", 0.656, 0.3065, 0.6286], ["O", 0.0673, 0.3672, 0.8501], ["Y", 0.5198, 0.8784, 0.936], ["Y", 0.1702, 0.004, 0.6595], ["O", 0.8374, 0.8282, 0.9165], ["O", 0.6791, 0.7384, 0.6796], ["O", 0.1555, 0.7971, 0.9607], ["O", 0.6794, 0.8758, 0.8383], ["O", 0.0518, 0.0234, 0.9607], ["O", 0.6423, 0.579, 0.8085], ["O", 0.8005, 0.6588, 0.6304], ["O", 0.7622, 0.4793, 0.8491], ["O", 0.9034, 0.591, 0.8022], ["O", 0.138, 0.1949, 0.6749], ["Nb", 0.365, 0.0049, 0.8861], ["O", 0.3867, 0.7918, 0.6984], ["O", 0.4836, 0.4874, 0.6328], ["O", 0.4709, 0.0113, 0.9657], ["O", 0.0627, 0.9057, 0.7432], ["O", 0.3483, 0.6996, 0.9587], ["Nb", 0.3025, 0.385, 0.7525], ["O", 0.0127, 0.5173, 0.6282], ["O", 0.3609, 0.1918, 0.9647], ["O", 0.6684, 0.541, 0.9101], ["O", 0.8359, 0.6531, 0.7523], ["O", 0.964, 0.9741, 0.629], ["Nb", 0.9576, 0.1733, 0.6948], ["Y", 0.3735, 0.115, 0.7913], ["O", 0.0084, 0.3505, 0.677], ["O", 0.1901, 0.9502, 0.8659], ["O", 0.5271, 0.5341, 0.9595], ["O", 0.5922, 0.0426, 0.7121], ["Y", 0.784, 0.8988, 0.8794], ["O", 0.2385, 0.4071, 0.7863], ["Y", 0.0012, 0.828, 0.9394], ["Y", 0.6798, 0.459, 0.7718], ["Y", 0.8335, 0.756, 0.7145], ["O", 0.5557, 0.0882, 0.9143], ["O", 0.6523, 0.8211, 0.9621], ["Y", 0.6919, 0.1352, 0.7521], ["O", 0.1206, 0.6063, 0.6856], ["O", 0.1388, 0.2516, 0.7288], ["O", 0.8482, 0.1291, 0.8915], ["Nb", 0.0629, 0.071, 0.749], ["O", 0.1735, 0.3529, 0.9615], ["O", 0.5855, 0.7607, 0.9087], ["O", 0.9795, 0.4842, 0.9608], ["O", 0.2599, 0.8024, 0.7421], ["Nb", 0.099, 0.9769, 0.8335], ["O", 0.9776, 0.0522, 0.8459], ["O", 0.2284, 0.1577, 0.823], ["O", 0.3477, 0.1259, 0.913], ["O", 0.3322, 0.8404, 0.9037], ["O", 0.8473, 0.2179, 0.6255], ["Nb", 0.0297, 0.2767, 0.8845], ["O", 0.8009, 0.5664, 0.6936], ["Nb", 0.7028, 0.1678, 0.6499], ["O", 0.8833, 0.2297, 0.7239], ["O", 0.1731, 0.8693, 0.6301], ["Nb", 0.8184, 0.8179, 0.6489], ["Nb", 0.223, 0.6412, 0.72], ["O", 0.0527, 0.4113, 0.9106], ["Y", 0.2043, 0.2124, 0.9391], ["O", 0.9175, 0.0072, 0.7204], ["Nb", 0.8125, 0.5508, 0.889], ["Y", 0.8427, 0.3032, 0.9343], ["Y", 0.4836, 0.7304, 0.6627], ["Nb", 0.6603, 0.6833, 0.9367], ["O", 0.7114, 0.2891, 0.6785], ["O", 0.7877, 0.1335, 0.9609], ["O", 0.3091, 0.6644, 0.6315], ["Y", 0.7008, 0.2565, 0.8412], ["O", 0.3096, 0.5432, 0.7332], ["O", 0.8461, 0.7285, 0.8644], ["O", 0.9837, 0.6527, 0.9087], ["O", 0.1697, 0.3724, 0.6295], ["O", 0.5421, 0.0171, 0.6332], ["O", 0.3188, 0.0257, 0.6943], ["Nb", 0.4939, 0.1611, 0.9441], ["Y", 0.1549, 0.6261, 0.9344], ["O", 0.8152, 0.6884, 0.9622], ["O", 0.446, 0.3538, 0.6819], ["Nb", 0.4052, 0.9659, 0.7184], ["O", 0.5932, 0.2569, 0.8033], ["O", 0.4946, 0.0882, 0.8576], ["Y", 0.878, 0.4306, 0.7093], ["O", 0.0524, 0.5609, 0.7408], ["O", 0.4856, 0.434, 0.7537], ["O", 0.9799, 0.0851, 0.7829], ["O", 0.9575, 0.8622, 0.6771], ["Nb", 0.1382, 0.5061, 0.6515], ["O", 0.7386, 0.3432, 0.7455], ["Nb", 0.8069, 0.6508, 0.8252], ["O", 0.1717, 0.9097, 0.8042], ["O", 0.6569, 0.3129, 0.959], ["O", 0.7795, 0.3678, 0.8935], ["Nb", 0.7922, 0.9794, 0.8094]]}, "structure_after_r2scan": {"lattice_angstrom": [[9.567, 5.524, 0.0], [-9.567, 5.524, 0.0], [0.0, 0.0, 47.442]], "sites_fractional": [["Ga", 0.999, 0.5026, 0.5897], ["Ga", 0.1658, 0.834, 0.5919], ["Ga", 0.9993, 0.0003, 0.5896], ["Ga", 0.1671, 0.3363, 0.5897], ["Ga", 0.3286, 0.6671, 0.5922], ["Ga", 0.3328, 0.1707, 0.5915], ["Ga", 0.4987, 0.5033, 0.5926], ["Ga", 0.6645, 0.836, 0.5916], ["Ga", 0.4973, 0.0043, 0.5934], ["Ga", 0.6631, 0.3313, 0.5906], ["Ga", 0.8327, 0.672, 0.5918], ["Ga", 0.8309, 0.1688, 0.5908], ["N", 0.166, 0.6683, 0.5772], ["N", 0.3339, 0.0048, 0.5783], ["N", 0.1653, 0.1684, 0.5775], ["N", 0.3351, 0.5045, 0.5775], ["N", 0.4968, 0.8363, 0.5795], ["N", 0.4991, 0.3375, 0.5782], ["N", 0.6644, 0.669, 0.5782], ["N", 0.8314, 0.0021, 0.578], ["N", 0.6639, 0.1664, 0.5772], ["N", 0.8306, 0.5026, 0.5787], ["N", 0.9985, 0.8331, 0.5772], ["N", 0.9981, 0.3338, 0.5775], ["Ga", 0.1673, 0.6675, 0.5366], ["Ga", 0.3339, 0.0008, 0.5372], ["Ga", 0.1669, 0.1669, 0.5365], ["Ga", 0.3345, 0.5014, 0.5368], ["Ga", 0.4992, 0.834, 0.5376], ["Ga", 0.4996, 0.3341, 0.537], ["Ga", 0.6661, 0.6666, 0.5371], ["Ga", 0.8328, 0.0002, 0.5367], ["Ga", 0.6658, 0.1661, 0.5366], ["Ga", 0.8328, 0.5007, 0.537], ["Ga", 1.0, 0.8327, 0.5366], ["Ga", 0.9997, 0.3331, 0.5365], ["N", 0.0, 0.5, 0.5232], ["N", 0.1667, 0.8333, 0.5232], ["N", 0.0, 0.0, 0.5232], ["N", 0.1667, 0.3333, 0.5232], ["N", 0.3333, 0.6667, 0.5232], ["N", 0.3333, 0.1667, 0.5232], ["N", 0.5, 0.5, 0.5232], ["N", 0.6667, 0.8333, 0.5232], ["N", 0.5, 0.0, 0.5232], ["N", 0.6667, 0.3333, 0.5232], ["N", 0.8333, 0.6667, 0.5232], ["N", 0.8333, 0.1667, 0.5232], ["Ga", 0.0, 0.5, 0.4819], ["Ga", 0.1667, 0.8333, 0.4819], ["Ga", 0.0, 0.0, 0.4819], ["Ga", 0.1667, 0.3333, 0.4819], ["Ga", 0.3333, 0.6667, 0.4819], ["Ga", 0.3333, 0.1667, 0.4819], ["Ga", 0.5, 0.5, 0.4819], ["Ga", 0.6667, 0.8333, 0.4819], ["Ga", 0.5, 0.0, 0.4819], ["Ga", 0.6667, 0.3333, 0.4819], ["Ga", 0.8333, 0.6667, 0.4819], ["Ga", 0.8333, 0.1667, 0.4819], ["N", 0.1667, 0.6667, 0.4684], ["N", 0.3333, 1.0, 0.4684], ["N", 0.1667, 0.1667, 0.4684], ["N", 0.3333, 0.5, 0.4684], ["N", 0.5, 0.8333, 0.4684], ["N", 0.5, 0.3333, 0.4684], ["N", 0.6667, 0.6667, 0.4684], ["N", 0.8333, 1.0, 0.4684], ["N", 0.6667, 0.1667, 0.4684], ["N", 0.8333, 0.5, 0.4684], ["N", 0.0, 0.8333, 0.4684], ["N", 1.0, 0.3333, 0.4684], ["Ga", 0.1667, 0.6667, 0.4272], ["Ga", 0.3333, 1.0, 0.4272], ["Ga", 0.1667, 0.1667, 0.4272], ["Ga", 0.3333, 0.5, 0.4272], ["Ga", 0.5, 0.8333, 0.4272], ["Ga", 0.5, 0.3333, 0.4272], ["Ga", 0.6667, 0.6667, 0.4272], ["Ga", 0.8333, 1.0, 0.4272], ["Ga", 0.6667, 0.1667, 0.4272], ["Ga", 0.8333, 0.5, 0.4272], ["Ga", 0.0, 0.8333, 0.4272], ["Ga", 1.0, 0.3333, 0.4272], ["N", 0.0, 0.5, 0.4137], ["N", 0.1667, 0.8333, 0.4137], ["N", 0.0, 0.0, 0.4137], ["N", 0.1667, 0.3333, 0.4137], ["N", 0.3333, 0.6667, 0.4137], ["N", 0.3333, 0.1667, 0.4137], ["N", 0.5, 0.5, 0.4137], ["N", 0.6667, 0.8333, 0.4137], ["N", 0.5, 0.0, 0.4137], ["N", 0.6667, 0.3333, 0.4137], ["N", 0.8333, 0.6667, 0.4137], ["N", 0.8333, 0.1667, 0.4137], ["Ga", 0.0, 0.5, 0.3724], ["Ga", 0.1667, 0.8333, 0.3724], ["Ga", 0.0, 0.0, 0.3724], ["Ga", 0.1667, 0.3333, 0.3724], ["Ga", 0.3333, 0.6667, 0.3724], ["Ga", 0.3333, 0.1667, 0.3724], ["Ga", 0.5, 0.5, 0.3724], ["Ga", 0.6667, 0.8333, 0.3724], ["Ga", 0.5, 0.0, 0.3724], ["Ga", 0.6667, 0.3333, 0.3724], ["Ga", 0.8333, 0.6667, 0.3724], ["Ga", 0.8333, 0.1667, 0.3724], ["N", 0.1667, 0.6667, 0.3589], ["N", 0.3333, 1.0, 0.3589], ["N", 0.1667, 0.1667, 0.3589], ["N", 0.3333, 0.5, 0.3589], ["N", 0.5, 0.8333, 0.3589], ["N", 0.5, 0.3333, 0.3589], ["N", 0.6667, 0.6667, 0.3589], ["N", 0.8333, 1.0, 0.3589], ["N", 0.6667, 0.1667, 0.3589], ["N", 0.8333, 0.5, 0.3589], ["N", 0.0, 0.8333, 0.3589], ["N", 1.0, 0.3333, 0.3589], ["H", 0.3333, 1.0, 0.3374], ["H", 0.1667, 0.1667, 0.3374], ["H", 0.3333, 0.5, 0.3374], ["H", 0.5, 0.8333, 0.3374], ["H", 0.6667, 0.6667, 0.3374], ["H", 0.6667, 0.1667, 0.3374], ["H", 0.8333, 0.5, 0.3374], ["H", 0.0, 0.8333, 0.3374], ["H", 1.0, 0.3333, 0.3374], ["Ga", 0.9979, 0.494, 0.9994], ["Ga", 0.1667, 0.8239, 0.9988], ["Ga", 0.0068, 0.0013, 0.999], ["Ga", 0.1665, 0.3369, 0.9994], ["Ga", 0.3361, 0.666, 0.9982], ["Ga", 0.3348, 0.1665, 0.0036], ["Ga", 0.5019, 0.5016, 0.9988], ["Ga", 0.6697, 0.8319, 0.0008], ["Ga", 0.4982, 0.9992, 0.005], ["Ga", 0.6674, 0.3316, 0.0001], ["Ga", 0.8315, 0.6662, 0.0006], ["Ga", 0.8303, 0.1591, 0.9983], ["N", 0.1672, 0.6596, 0.0132], ["N", 0.3271, 0.9946, 0.0147], ["N", 0.1687, 0.1695, 0.0138], ["N", 0.3369, 0.5019, 0.0129], ["N", 0.5018, 0.8324, 0.0136], ["N", 0.5042, 0.3363, 0.0136], ["N", 0.6664, 0.6652, 0.0143], ["N", 0.8379, 0.9975, 0.0129], ["N", 0.6673, 0.1669, 0.0142], ["N", 0.8325, 0.4987, 0.0126], ["N", 0.0025, 0.8315, 0.0128], ["N", 0.9956, 0.3274, 0.0133], ["Ga", 0.1669, 0.6655, 0.0542], ["Ga", 0.3311, 0.9984, 0.0556], ["Ga", 0.1659, 0.1673, 0.0548], ["Ga", 0.3339, 0.5005, 0.0541], ["Ga", 0.4998, 0.8316, 0.0549], ["Ga", 0.5016, 0.3352, 0.0548], ["Ga", 0.6664, 0.6662, 0.0549], ["Ga", 0.8344, 0.0002, 0.0542], ["Ga", 0.6683, 0.1679, 0.0551], ["Ga", 0.8336, 0.5001, 0.0543], ["Ga", 0.0007, 0.8336, 0.0541], ["Ga", 0.9994, 0.3324, 0.0542], ["N", 0.0, 0.5, 0.0682], ["N", 0.1667, 0.8333, 0.0682], ["N", 0.0, 0.0, 0.0682], ["N", 0.1667, 0.3333, 0.0682], ["N", 0.3333, 0.6667, 0.0682], ["N", 0.3333, 0.1667, 0.0682], ["N", 0.5, 0.5, 0.0682], ["N", 0.6667, 0.8333, 0.0682], ["N", 0.5, 0.0, 0.0682], ["N", 0.6667, 0.3333, 0.0682], ["N", 0.8333, 0.6667, 0.0682], ["N", 0.8333, 0.1667, 0.0682], ["Ga", 0.0, 0.5, 0.1095], ["Ga", 0.1667, 0.8333, 0.1095], ["Ga", 0.0, 0.0, 0.1095], ["Ga", 0.1667, 0.3333, 0.1095], ["Ga", 0.3333, 0.6667, 0.1095], ["Ga", 0.3333, 0.1667, 0.1095], ["Ga", 0.5, 0.5, 0.1095], ["Ga", 0.6667, 0.8333, 0.1095], ["Ga", 0.5, 0.0, 0.1095], ["Ga", 0.6667, 0.3333, 0.1095], ["Ga", 0.8333, 0.6667, 0.1095], ["Ga", 0.8333, 0.1667, 0.1095], ["N", 0.1667, 0.6667, 0.123], ["N", 0.3333, 1.0, 0.123], ["N", 0.1667, 0.1667, 0.123], ["N", 0.3333, 0.5, 0.123], ["N", 0.5, 0.8333, 0.123], ["N", 0.5, 0.3333, 0.123], ["N", 0.6667, 0.6667, 0.123], ["N", 0.8333, 1.0, 0.123], ["N", 0.6667, 0.1667, 0.123], ["N", 0.8333, 0.5, 0.123], ["N", 0.0, 0.8333, 0.123], ["N", 1.0, 0.3333, 0.123], ["Ga", 0.1667, 0.6667, 0.1642], ["Ga", 0.3333, 1.0, 0.1642], ["Ga", 0.1667, 0.1667, 0.1642], ["Ga", 0.3333, 0.5, 0.1642], ["Ga", 0.5, 0.8333, 0.1642], ["Ga", 0.5, 0.3333, 0.1642], ["Ga", 0.6667, 0.6667, 0.1642], ["Ga", 0.8333, 1.0, 0.1642], ["Ga", 0.6667, 0.1667, 0.1642], ["Ga", 0.8333, 0.5, 0.1642], ["Ga", 0.0, 0.8333, 0.1642], ["Ga", 1.0, 0.3333, 0.1642], ["N", 0.0, 0.5, 0.1777], ["N", 0.1667, 0.8333, 0.1777], ["N", 0.0, 0.0, 0.1777], ["N", 0.1667, 0.3333, 0.1777], ["N", 0.3333, 0.6667, 0.1777], ["N", 0.3333, 0.1667, 0.1777], ["N", 0.5, 0.5, 0.1777], ["N", 0.6667, 0.8333, 0.1777], ["N", 0.5, 0.0, 0.1777], ["N", 0.6667, 0.3333, 0.1777], ["N", 0.8333, 0.6667, 0.1777], ["N", 0.8333, 0.1667, 0.1777], ["Ga", 0.0, 0.5, 0.219], ["Ga", 0.1667, 0.8333, 0.219], ["Ga", 0.0, 0.0, 0.219], ["Ga", 0.1667, 0.3333, 0.219], ["Ga", 0.3333, 0.6667, 0.219], ["Ga", 0.3333, 0.1667, 0.219], ["Ga", 0.5, 0.5, 0.219], ["Ga", 0.6667, 0.8333, 0.219], ["Ga", 0.5, 0.0, 0.219], ["Ga", 0.6667, 0.3333, 0.219], ["Ga", 0.8333, 0.6667, 0.219], ["Ga", 0.8333, 0.1667, 0.219], ["N", 0.1667, 0.6667, 0.2325], ["N", 0.3333, 1.0, 0.2325], ["N", 0.1667, 0.1667, 0.2325], ["N", 0.3333, 0.5, 0.2325], ["N", 0.5, 0.8333, 0.2325], ["N", 0.5, 0.3333, 0.2325], ["N", 0.6667, 0.6667, 0.2325], ["N", 0.8333, 1.0, 0.2325], ["N", 0.6667, 0.1667, 0.2325], ["N", 0.8333, 0.5, 0.2325], ["N", 0.0, 0.8333, 0.2325], ["N", 1.0, 0.3333, 0.2325], ["H", 0.3333, 1.0, 0.254], ["H", 0.1667, 0.1667, 0.254], ["H", 0.3333, 0.5, 0.254], ["H", 0.5, 0.8333, 0.254], ["H", 0.6667, 0.6667, 0.254], ["H", 0.6667, 0.1667, 0.254], ["H", 0.8333, 0.5, 0.254], ["H", 0.0, 0.8333, 0.254], ["H", 1.0, 0.3333, 0.254], ["O", 0.3144, 0.4899, 0.6737], ["Y", 0.0642, 0.7069, 0.7695], ["O", 0.6687, 0.8351, 0.631], ["Y", 0.6908, 0.4887, 0.6605], ["O", 0.3229, 0.1914, 0.6302], ["Nb", 0.3376, 0.3395, 0.6564], ["O", 0.7299, 0.9882, 0.7773], ["O", 0.4912, 0.0333, 0.7461], ["O", 0.1521, 0.198, 0.8959], ["O", 0.9646, 0.815, 0.8108], ["O", 0.2746, 0.157, 0.7616], ["O", 0.8441, 0.0242, 0.6725], ["Y", 0.1739, 0.2555, 0.8161], ["O", 0.8247, 0.1627, 0.8257], ["O", 0.658, 0.3172, 0.6295], ["O", 0.1121, 0.3453, 0.8485], ["Y", 0.5171, 0.8624, 0.9365], ["Y", 0.1811, 0.9902, 0.6561], ["O", 0.8393, 0.813, 0.9152], ["O", 0.6933, 0.7169, 0.6798], ["O", 0.1527, 0.7843, 0.9606], ["O", 0.7223, 0.8651, 0.8328], ["O", 0.0514, 0.0134, 0.9607], ["O", 0.6678, 0.5718, 0.8045], ["O", 0.816, 0.6855, 0.631], ["O", 0.7777, 0.4658, 0.8493], ["O", 0.9063, 0.5521, 0.8009], ["O", 0.1691, 0.1864, 0.6742], ["Nb", 0.3658, 0.979, 0.8873], ["O", 0.4052, 0.7682, 0.6965], ["O", 0.4961, 0.5013, 0.6324], ["O", 0.4706, 0.0008, 0.9659], ["O", 0.0569, 0.8836, 0.7468], ["O", 0.3462, 0.6862, 0.9592], ["Nb", 0.3378, 0.367, 0.7487], ["O", 0.0176, 0.4991, 0.6283], ["O", 0.3632, 0.1815, 0.9645], ["O", 0.6602, 0.5288, 0.9099], ["O", 0.8668, 0.6038, 0.7464], ["O", 0.9888, 0.9787, 0.6282], ["Nb", 0.9935, 0.1642, 0.6919], ["Y", 0.3999, 0.0844, 0.7842], ["O", 0.0184, 0.3136, 0.6687], ["O", 0.1924, 0.9178, 0.8661], ["O", 0.5306, 0.5266, 0.9601], ["O", 0.5984, 0.0463, 0.6928], ["Y", 0.769, 0.867, 0.8781], ["O", 0.2969, 0.4, 0.7839], ["Y", 0.0088, 0.8239, 0.9378], ["Y", 0.703, 0.429, 0.7725], ["Y", 0.8579, 0.7492, 0.7151], ["O", 0.5529, 0.0674, 0.9146], ["O", 0.6558, 0.8135, 0.9619], ["Y", 0.7237, 0.107, 0.7392], ["O", 0.1235, 0.5672, 0.6882], ["O", 0.1572, 0.2313, 0.7273], ["O", 0.8549, 0.101, 0.886], ["Nb", 0.0725, 0.0583, 0.7502], ["O", 0.1735, 0.3457, 0.9614], ["O", 0.5857, 0.7471, 0.9087], ["O", 0.9815, 0.4735, 0.9608], ["O", 0.2708, 0.7882, 0.7375], ["Nb", 0.1357, 0.9549, 0.8305], ["O", 0.0193, 0.0413, 0.8377], ["O", 0.2808, 0.1352, 0.8212], ["O", 0.3418, 0.1001, 0.9134], ["O", 0.3287, 0.8128, 0.9049], ["O", 0.8102, 0.1774, 0.6296], ["Nb", 0.0357, 0.2557, 0.8822], ["O", 0.8509, 0.5884, 0.6907], ["Nb", 0.6737, 0.1719, 0.6521], ["O", 0.9163, 0.2407, 0.7168], ["O", 0.1736, 0.8437, 0.6291], ["Nb", 0.8369, 0.8514, 0.6519], ["Nb", 0.2409, 0.6174, 0.7205], ["O", 0.048, 0.3903, 0.908], ["Y", 0.2051, 0.2035, 0.9399], ["O", 0.9168, 0.0014, 0.726], ["Nb", 0.8063, 0.5365, 0.8893], ["Y", 0.846, 0.2973, 0.9339], ["Y", 0.494, 0.6954, 0.6608], ["Nb", 0.665, 0.6728, 0.9371], ["O", 0.7362, 0.3167, 0.6791], ["O", 0.7929, 0.13, 0.9609], ["O", 0.3154, 0.6495, 0.6315], ["Y", 0.6889, 0.2382, 0.8427], ["O", 0.3423, 0.5289, 0.7321], ["O", 0.8299, 0.7014, 0.8637], ["O", 0.9768, 0.6325, 0.9091], ["O", 0.1899, 0.3628, 0.6281], ["O", 0.5141, 0.0325, 0.6326], ["O", 0.3083, 0.9963, 0.6931], ["Nb", 0.4939, 0.1482, 0.9436], ["Y", 0.1558, 0.6106, 0.9341], ["O", 0.822, 0.6844, 0.9617], ["O", 0.4763, 0.3599, 0.6796], ["Nb", 0.4192, 0.9447, 0.7103], ["O", 0.5935, 0.239, 0.8035], ["O", 0.4933, 0.0546, 0.8588], ["Y", 0.8937, 0.4429, 0.7132], ["O", 0.0861, 0.5376, 0.7447], ["O", 0.5172, 0.4053, 0.7488], ["O", 0.0122, 0.0984, 0.785], ["O", 0.9772, 0.8747, 0.6788], ["Nb", 0.1453, 0.4869, 0.6508], ["O", 0.7519, 0.3044, 0.7462], ["Nb", 0.8235, 0.6315, 0.8242], ["O", 0.2206, 0.891, 0.8021], ["O", 0.6555, 0.3015, 0.9589], ["O", 0.7615, 0.3488, 0.8947], ["Nb", 0.8281, 0.0136, 0.8098]]}, "definitions": "The barrier for holes is the channel's valence edge less the insulator's, and that for electrons is the insulator's conduction edge less the channel's. By our own rule, the glass's valence edge passes over one filled level for every 20 anions, which in oxides usually puts it 0.2 to 0.7 eV under the highest, and with nitrogen can put it further. Its conduction edge passes over up to as many empty levels that are spread over fewer than ten atoms.", "run_times": ["r²SCAN and HSE06 on the channel's crystal (4 atoms): 11 s on 16 vCPUs (Intel Xeon).", "melt, quench and vibrations of the glass with PET-MAD, 6 runs (96 atoms): 883 to 2,058 s each on 4 vCPUs (AMD EPYC, Intel Xeon).", "r²SCAN relaxation of the glass in the DFT code, 6 runs (96 atoms): 120 to 1,867 s each on 16 vCPUs (AMD EPYC, Intel Xeon).", "levels of the glass in the DFT code, once with HSE06 and twice with dielectric-dependent PBE0, 6 runs (96 atoms): 196 to 707 s each on 16 vCPUs (AMD EPYC, Intel Xeon).", "melt and quench of the insulator on the channel with PET-MAD, 10 runs (279 atoms): 805 to 2,415 s each on 16 vCPUs (AMD EPYC, Intel Xeon).", "r²SCAN relaxation of the stack in the DFT code, 10 runs (369 atoms): 397 to 847 s each on 16 vCPUs (AMD EPYC, Intel Xeon)."]}